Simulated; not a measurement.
{"material": "amorphous SiO₂/largely crystalline HfO₂ with an oxide layer of Te", "family": "dipole layers between amorphous silica and largely crystalline hafnia", "design": {"dopant": "Te", "codopant": null, "share": 50}, "added_cations_1e14_per_cm2": {"Te": 7.26}, "method": "Learned potentials made this structure. NEP89 quenched the two films, and PET-MAD relaxed them, and then, with every mass set to 25 u, melted the middle of the stack at 5000 K, held it at 3200 K for 4.5 ps, cooled it to 1400 K in 9 ps and then to 100 K, and relaxed it. r²SCAN at 500 eV (PAW, Γ point, dipole correction) then relaxed it for up to 12 steps, towards 0.12 eV/Å. Atoms tagged 0 stayed where the potentials put them, and those tagged 2 moved as one body. The undoped stacks' and crystalline oxides' values were calculated beforehand in the DFT code, with the same PAW files. A threshold shift is the vacuum step of a blank, which is the same stack with a layer of HfO₂, less this stack's.", "check_against_measurements": "This method missed its check: for six elements, differences between mean shifts were 0.32 V off, where 0.25 was allowed and predicting no change gives 0.44. That supports a large change's direction, and not its size. The other quantities are unchecked. No measured shift was compared for Te.", "limits": "There is no silicon channel, gate metal or fixed charge, and the layer was put at the interface by hand. The potentials have no explicit long-range electrostatics. PET-MAD's energies favour large dipoles more than r²SCAN's do, so it probably exaggerates differences between layers. The slab's free faces can set its gap. The melt's height is fixed by an assumed volume for each oxide, which the added thickness mostly repeats.", "note": "This is one small glass. Its step scatters from glass to glass by 0.6 to 1.2 V, depending on the layer, so only the mean of many is a prediction. A state's shares are as the DFT code divides it among the atoms, and another division would give other shares.", "zero_of_the_shifts": "The blank only adds HfO₂ to HfO₂, which should shift nothing, yet its vacuum step lies 0.26 ± 0.05 V from that of the stack with no layer, for an unknown cause. So the zero of these shifts is unsure by about that much, and those from the blank were mostly more negative than the measured ones.", "threshold_shift_of_all_cells_V": {"mean": -0.907, "standard_error": 0.072, "cells": 128, "mean_from_the_stack_with_no_layer": -0.642}, "r2SCAN": {"vacuum_step_hafnia_less_silica_eV": -2.563, "slab_gap_eV": 3.011, "highest_filled_state_shares": {"O": 0.96, "Si": 0.04, "Hf": 0.0, "Te": 0.0}, "lowest_empty_state_shares": {"O": 0.45, "Si": 0.0, "Hf": 0.08, "Te": 0.47}, "threshold_shift_V": 1.815, "largest_force_left_eV_per_angstrom": 0.402, "dopants": {"Te": {"effective_coordination_number": 3.25, "oxygen_bond_angstrom": 1.914, "share_of_its_oxygens_on_Si": 0.4, "share_of_its_oxygens_on_Hf": 0.52}}, "Si_O_Si_bridges": 43, "oxygens_on_one_Si": 11, "O_O_bonds": 0}, "structure_from_the_learned_potentials": {"cell_angstrom": [10.5, 10.5, 30.0], "elements": "O Si Si O Si Si O O O O O O O O Si Si O Si O O Si O Si O O O O O O O O O Si Si Si Si O Si O O O O O O O O O Si Si Si O O Si O Si Si Si O O Si O Si O O O O O O O O Si O O O O Hf O Hf Hf O O Hf O O Hf O O O O O O O O O Hf O O O O Hf Hf O Hf Hf Hf O O Hf O Hf O O Hf Hf Hf O Hf O Hf Hf O Hf O O O O O O O O O O O O Hf O O Hf O O Hf Hf O O Te O Te O O O O Te O Te Te O Te O O O O O O O O Te O Te", "tags": "001111010100100111101010100001111000001110011111100001000101111000001001212112212111211222221112121212211222212222211212111111122121111222211212111111111111111111111111", "positions_angstrom": [[3.792, 8.636, 7.718], [7.759, 6.128, 5.985], [10.299, 1.293, 9.519], [5.49, 9.164, 12.367], [0.062, 8.801, 9.029], [2.336, 9.391, 11.064], [2.529, 9.743, 5.789], [3.85, 5.1, 9.857], [0.84, 8.974, 7.592], [9.672, 7.438, 8.979], [9.82, 1.981, 8.12], [0.315, 0.647, 6.1], [1.187, 8.661, 10.211], [5.934, 2.507, 5.694], [5.158, 8.145, 8.459], [6.382, 9.24, 10.966], [6.703, 1.733, 12.573], [3.027, 1.205, 9.292], [7.53, 4.165, 11.954], [5.305, 6.587, 8.077], [0.141, 3.356, 11.386], [7.894, 6.068, 7.596], [4.264, 5.029, 12.918], [7.062, 10.428, 5.649], [9.992, 7.307, 12.638], [6.581, 5.103, 5.537], [7.075, 1.338, 7.847], [5.059, 8.904, 5.412], [7.426, 7.683, 5.576], [5.43, 8.26, 10.032], [3.11, 8.18, 11.828], [6.423, 0.144, 10.172], [6.399, 3.065, 11.711], [0.003, 4.905, 6.124], [1.467, 10.311, 6.874], [2.9, 5.617, 5.918], [6.392, 8.9, 7.717], [5.436, 4.038, 6.002], [2.882, 4.632, 12.158], [4.951, 6.432, 12.451], [9.616, 2.321, 10.648], [0.161, 3.307, 5.971], [8.515, 2.015, 5.798], [6.238, 2.681, 10.152], [1.708, 10.256, 12.343], [1.324, 1.307, 10.064], [3.356, 2.604, 10.22], [6.598, 1.559, 14.177], [6.069, 1.373, 9.14], [7.073, 1.446, 6.228], [10.377, 5.223, 7.723], [4.625, 1.343, 8.426], [3.629, 8.592, 6.082], [8.831, 5.169, 9.971], [6.535, 8.962, 6.078], [9.963, 1.967, 6.5], [4.356, 5.309, 8.342], [10.016, 4.61, 12.281], [9.2, 5.596, 5.403], [2.811, 4.082, 10.596], [3.352, 10.345, 10.23], [4.456, 7.977, 12.69], [9.788, 10.213, 9.402], [1.372, 5.433, 5.45], [4.016, 4.548, 5.331], [2.956, 5.472, 7.543], [5.168, 4.098, 7.617], [2.117, 0.875, 7.947], [6.737, 3.018, 14.924], [3.246, 7.139, 5.51], [9.157, 5.873, 8.576], [7.815, 8.63, 11.372], [4.242, 7.336, 24.669], [1.949, 1.266, 14.668], [0.744, 10.15, 24.624], [4.096, 7.67, 19.114], [2.21, 6.728, 19.666], [0.744, 3.53, 23.134], [4.244, 8.782, 23.147], [4.122, 6.975, 17.056], [5.996, 4.945, 22.653], [2.627, 4.948, 20.432], [9.208, 4.381, 18.482], [7.442, 6.033, 20.139], [4.243, 3.529, 23.136], [7.074, 1.326, 17.063], [0.739, 4.152, 20.854], [5.995, 10.195, 22.663], [0.743, 4.895, 24.609], [7.741, 10.149, 24.624], [7.746, 4.896, 24.609], [2.494, 4.944, 22.653], [7.838, 3.724, 21.078], [10.257, 1.549, 19.922], [4.214, 2.301, 19.25], [7.741, 2.092, 24.665], [5.935, 3.36, 19.046], [7.741, 7.336, 24.668], [0.628, 6.216, 17.587], [5.992, 6.191, 24.239], [4.937, 0.255, 16.563], [4.241, 2.09, 24.667], [0.744, 8.783, 23.15], [2.634, 10.24, 20.555], [9.363, 4.961, 20.486], [2.494, 2.415, 22.852], [9.494, 7.669, 22.858], [7.743, 8.782, 23.148], [9.492, 10.195, 22.668], [6.067, 4.655, 20.552], [5.992, 7.668, 22.856], [2.492, 10.196, 22.665], [9.492, 6.19, 24.239], [9.492, 0.948, 24.248], [2.493, 6.191, 24.239], [4.178, 8.87, 20.955], [7.934, 7.765, 19.317], [0.743, 2.092, 24.664], [9.224, 10.465, 20.561], [5.992, 0.944, 24.246], [4.226, 3.651, 21.031], [0.725, 8.032, 18.925], [2.276, 1.295, 19.209], [7.499, 0.86, 20.308], [0.411, 1.149, 17.15], [5.23, 0.898, 14.662], [2.826, 3.781, 18.865], [9.492, 2.416, 22.854], [4.247, 10.148, 24.621], [6.013, 8.468, 19.098], [4.244, 4.895, 24.61], [4.584, 6.008, 20.084], [0.777, 9.31, 20.88], [4.656, 2.393, 17.015], [1.231, 10.243, 15.97], [9.494, 4.944, 22.652], [5.991, 2.416, 22.853], [7.742, 3.531, 23.135], [2.494, 7.67, 22.857], [4.284, 1.002, 20.89], [5.905, 10.233, 20.408], [2.493, 0.946, 24.247], [7.731, 8.918, 21.048], [0.743, 7.336, 24.668], [0.783, 2.345, 18.567], [7.922, 0.618, 14.501], [8.59, 5.757, 11.808], [6.334, 9.322, 16.219], [9.812, 6.84, 19.954], [2.6, 9.054, 18.94], [3.183, 9.944, 16.29], [9.368, 9.063, 12.873], [0.849, 2.542, 12.62], [8.123, 9.697, 15.783], [9.512, 5.55, 16.993], [5.134, 3.741, 12.513], [2.387, 1.472, 12.912], [1.201, 4.081, 10.359], [9.361, 9.231, 18.992], [8.326, 6.958, 17.425], [8.057, 8.493, 14.243], [0.725, 8.74, 17.102], [3.945, 5.265, 14.548], [10.43, 9.569, 14.563], [4.981, 0.394, 18.644], [6.482, 3.08, 16.895], [4.135, 8.048, 14.326], [3.184, 6.844, 15.462]]}, "structure_after_r2SCAN": {"cell_angstrom": [10.5, 10.5, 30.0], "elements": "O Si Si O Si Si O O O O O O O O Si Si O Si O O Si O Si O O O O O O O O O Si Si Si Si O Si O O O O O O O O O Si Si Si O O Si O Si Si Si O O Si O Si O O O O O O O O Si O O O O Hf O Hf Hf O O Hf O O Hf O O O O O O O O O Hf O O O O Hf Hf O Hf Hf Hf O O Hf O Hf O O Hf Hf Hf O Hf O Hf Hf O Hf O O O O O O O O O O O O Hf O O Hf O O Hf Hf O O Te O Te O O O O Te O Te Te O Te O O O O O O O O Te O Te", "tags": "001111010100100111101010100001111000001110011111100001000101111000001001212112212111211222221112121212211222212222211212111111122121111222211212111111111111111111111111", "positions_angstrom": [[3.792, 8.636, 7.718], [7.759, 6.128, 5.985], [10.319, 1.246, 9.496], [5.545, 9.127, 12.329], [0.074, 8.771, 9.021], [2.35, 9.357, 11.053], [2.529, 9.743, 5.789], [3.849, 5.025, 9.841], [0.84, 8.974, 7.592], [9.684, 7.413, 8.99], [9.82, 1.981, 8.12], [0.315, 0.647, 6.1], [1.188, 8.634, 10.214], [5.934, 2.507, 5.694], [5.158, 8.145, 8.459], [6.351, 9.215, 10.894], [6.326, 1.466, 12.467], [3.036, 1.165, 9.302], [7.754, 3.674, 12.042], [5.305, 6.587, 8.077], [0.221, 3.192, 11.421], [7.894, 6.068, 7.596], [4.308, 5.011, 12.858], [7.062, 10.428, 5.649], [9.886, 7.103, 12.269], [6.581, 5.103, 5.537], [7.075, 1.338, 7.847], [5.059, 8.904, 5.412], [7.426, 7.683, 5.576], [5.362, 8.247, 10.029], [3.132, 8.159, 11.827], [6.447, 0.105, 10.11], [6.393, 2.897, 11.705], [0.003, 4.905, 6.124], [1.467, 10.311, 6.874], [2.9, 5.617, 5.918], [6.392, 8.9, 7.717], [5.436, 4.038, 6.002], [2.928, 4.546, 12.144], [4.982, 6.391, 12.303], [9.658, 2.209, 10.678], [0.161, 3.307, 5.971], [8.515, 2.015, 5.798], [6.267, 2.652, 10.122], [1.706, 10.197, 12.341], [1.338, 1.241, 10.066], [3.395, 2.502, 10.293], [6.23, 1.106, 14.027], [6.069, 1.359, 9.116], [7.073, 1.446, 6.228], [10.377, 5.223, 7.723], [4.625, 1.343, 8.426], [3.629, 8.592, 6.082], [8.76, 5.116, 9.946], [6.535, 8.962, 6.078], [9.963, 1.967, 6.5], [4.356, 5.309, 8.342], [10.087, 4.485, 12.247], [9.2, 5.596, 5.403], [2.849, 3.99, 10.6], [3.371, 10.29, 10.214], [4.514, 7.92, 12.618], [9.786, 10.176, 9.388], [1.372, 5.433, 5.45], [4.016, 4.548, 5.331], [2.956, 5.472, 7.543], [5.168, 4.098, 7.617], [2.117, 0.875, 7.947], [6.274, 2.518, 14.855], [3.246, 7.139, 5.51], [9.157, 5.873, 8.576], [7.767, 8.502, 11.203], [3.741, 6.504, 24.466], [1.793, 0.858, 14.816], [0.243, 9.318, 24.422], [3.617, 6.886, 18.949], [1.715, 5.91, 19.399], [0.243, 2.699, 22.932], [3.743, 7.95, 22.944], [3.838, 6.517, 16.927], [5.495, 4.114, 22.45], [2.143, 4.161, 20.23], [8.75, 3.591, 18.278], [6.942, 5.224, 19.929], [3.742, 2.698, 22.934], [6.636, 0.733, 16.871], [0.242, 3.36, 20.644], [5.495, 9.363, 22.46], [0.242, 4.064, 24.407], [7.24, 9.318, 24.421], [7.245, 4.065, 24.407], [1.993, 4.112, 22.451], [7.342, 2.925, 20.884], [9.864, 0.677, 19.811], [3.718, 1.496, 19.054], [7.24, 1.26, 24.462], [5.46, 2.536, 18.901], [7.24, 6.505, 24.465], [0.058, 5.536, 17.317], [5.492, 5.36, 24.037], [4.658, -0.46, 16.343], [3.74, 1.258, 24.465], [0.243, 7.952, 22.947], [2.117, 9.434, 20.354], [8.863, 4.17, 20.282], [1.993, 1.584, 22.649], [8.993, 6.837, 22.655], [7.242, 7.951, 22.946], [8.991, 9.364, 22.465], [5.572, 3.862, 20.376], [5.492, 6.837, 22.654], [1.992, 9.365, 22.462], [8.992, 5.359, 24.037], [8.991, 0.117, 24.046], [1.992, 5.36, 24.037], [3.674, 8.077, 20.775], [7.438, 6.947, 19.078], [0.242, 1.26, 24.461], [8.747, 9.609, 20.356], [5.492, 0.113, 24.044], [3.725, 2.828, 20.833], [0.24, 7.247, 18.667], [1.809, 0.472, 18.931], [7.034, 0.032, 20.114], [-0.116, 0.473, 16.968], [4.91, 0.326, 14.504], [2.33, 2.978, 18.682], [8.991, 1.585, 22.651], [3.746, 9.316, 24.418], [5.537, 7.692, 18.946], [3.743, 4.064, 24.407], [4.078, 5.196, 19.902], [0.275, 8.468, 20.677], [4.194, 1.648, 16.84], [0.915, 9.644, 15.832], [8.993, 4.112, 22.449], [5.49, 1.585, 22.65], [7.241, 2.699, 22.932], [1.993, 6.838, 22.654], [3.782, 0.179, 20.659], [5.437, 9.422, 20.211], [1.992, 0.115, 24.044], [7.26, 8.084, 20.848], [0.242, 6.504, 24.466], [0.286, 1.566, 18.439], [7.605, 0.23, 14.315], [8.535, 5.439, 11.818], [6.184, 8.753, 16.064], [9.311, 6.038, 19.73], [2.125, 8.264, 18.758], [2.889, 9.05, 16.068], [9.223, 8.81, 12.592], [0.877, 2.397, 12.716], [7.904, 9.289, 15.539], [9.0, 4.744, 16.773], [5.266, 3.794, 12.462], [2.352, 1.295, 13.133], [1.24, 3.946, 10.379], [8.86, 8.411, 18.751], [7.782, 6.095, 17.217], [7.936, 8.15, 13.977], [0.322, 8.129, 16.91], [3.954, 5.256, 14.447], [10.309, 9.142, 14.345], [4.57, -0.378, 18.412], [5.965, 2.462, 16.791], [4.27, 7.924, 14.25], [3.069, 6.843, 15.267]]}, "run_times": ["melt and quench of 2 cells with the learned potential PET-MAD, 64 runs (168 atoms): 2,813 to 6,024 s each on 4 vCPUs (AMD EPYC, Intel Xeon).", "r²SCAN relaxation, 128 runs (168 atoms): 122 to 810 s each on 16 vCPUs (AMD EPYC, Intel Xeon).", "HSE06 single point, 4 runs (168 atoms): 427 to 714 s each on 16 vCPUs (AMD EPYC, Intel Xeon)."]}